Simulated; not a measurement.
{"formula": "TiRh4Pt4", "space_group": "Cm", "property": "band gap", "method": {"name": "HSE06, without phonons or spin–orbit coupling", "program": "dft", "known_error": "In our tests HSE06 closed several narrow gaps, of up to 0.3 eV, and an optical one of 0.75 eV. A zero can also be false where the real crystal has a lower symmetry."}, "structure": {"cell": {"a": 8.679, "b": 3.867, "c": 8.198, "beta": 108.34}, "sites": [["Ti", "2a", 0, 0, 0], ["Rh", "2a", 0.0012, 0, 0.3282], ["Rh", "2a", 0.3351, 0, 0.4468], ["Rh", "2a", 0.6588, 0, 0.5462], ["Rh", "2a", 0.6637, 0, 0.8831], ["Pt", "2a", 0.3314, 0, 0.1088], ["Pt", "2a", 0.3345, 0, 0.7787], ["Pt", "2a", 0.6636, 0, 0.2194], ["Pt", "2a", 0.9984, 0, 0.6677]], "relaxed_in": "r²SCAN", "starting_structure": "a calculated one from the Alexandria database"}, "values": {"band_gap_eV": 0.0, "band_gap_with_spin_orbit_eV": null}, "ground_state": {"method": "r²SCAN", "program": "dft", "energy_above_hull_meV_per_atom": 39, "band_gap_eV": 0.0, "band_gap_with_spin_orbit_eV": 0.0, "magnetic_order": "none"}, "notes_on_the_results": {"notes": ["HSE06 with spin–orbit coupling wasn't run, since so plain a metal would have no gap with it either."]}, "run_times": {"this_property": ["HSE06 single point with band energies (9 atoms, 144 k-points, bands at 15 k-points): 51 s on 16 vCPUs (AMD EPYC)."]}}